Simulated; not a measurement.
{"formula": "Ag2Ga2Se3S", "space_group": "C2", "property": "point defect", "of": {"defect": "interstitial H"}, "method": {"name": "r²SCAN supercell at one k-point, searched from several starting structures in PBEsol, corrected for its size, and set against HSE06's band edges", "program": "VASP 6.6.1, with our DFT code for the band edges and the permittivity, and pydefect 0.10.1 for the correction", "known_error": "Hydrogen's levels were 0.07 eV from measured ones on average in eight semiconductors; formation energies were 0.5 eV off for Schottky and Frenkel pairs, nearly all in halides, and a like calculation of neutral oxygen vacancies was 0.8 eV off."}, "notes": ["Charges from +1 to −1 were calculated, in a supercell of 48 atoms whose images lie 10.9 Å apart. There, at one mean-value k-point, away from Γ, VASP relaxed twelve defect structures with PBEsol, and then, with r²SCAN, the best at each charge that the defect held. A relaxation stops, often at its first step in the second functional, once it is predicted to gain under 4 meV more in the first or 8 meV in the second, and that gain is counted. One that runs out of steps may have up to 50 meV left. The size correction (after Kumagai and Oba) uses a static permittivity of 10.1 to 10.4 by axis.", "H₂ is taken as no richer than at 1000 K and 1 bar, and all else is at 0 K. Steam and hydrogen's other gaseous compounds are counted only as solids at 0 K, so in a crystal that hydrogen reduces easily the true formation energy is higher.", "Only its likeliest places were calculated, so a lower one may have been missed. Only the nearest neighbours are listed, so longer bonds may be left out.", "The remaining notes are on the crystal's structure and ground state.", "r²SCAN puts Cu's and Ag's filled d levels too high, so such a compound's gap is typically 0.6 to 1.1 eV too narrow, and can close."], "values": {"host_band_gap_eV": 1.64, "stable_charges": [1, -1], "transition_levels": [{"charges": "+1/-1", "above_valence_band_eV": 1.41, "below_conduction_band_eV": 0.24}], "formation_energy_with_fermi_level_at_valence_band_top_eV": {"+1": 0.53, "-1": 3.34}, "formation_energy_with_fermi_level_in_mid_gap_eV": 1.35, "growth_for_these_energies": {"favours_the_defect": "most", "chemical_potentials_from_elements_at_0_K_eV": {"H": -0.71}, "in_equilibrium_with": ["H₂ gas at 1000 K and 1 bar"]}}, "structure": {"cell": {"a": 12.29, "b": 6.011, "c": 5.883, "beta": 118.43}, "sites": [["Ag", "4c", 0.1139, 0, 0.8276], ["Ga", "4c", 0.1246, 0.4961, 0.3764], ["Se", "2a", 0, 0.7206, 0], ["Se", "4c", 0.2429, 0.2359, 0.2699], ["S", "2b", 0, 0.3002, 0.5]], "relaxed_in": "r²SCAN", "starting_structure": "a calculated one from the Materials Project"}, "ground_state": {"method": "r²SCAN", "program": "our DFT code", "energy_above_hull_meV_per_atom": 2, "magnetic_order": "none"}, "notes_on_the_results": {"notes": ["Aligned by the mean electrostatic potential, HSE06's valence-band top lies 0.39 eV below r²SCAN's, and its conduction-band bottom 0.22 eV above r²SCAN's, whose gap is 1.04 eV with the supercell's settings. Unless it is said below, a deep level stays put while those edges move, so its depth changes by that edge's shift.", "The level (+1/−1) takes more than one electron at once (negative U), and there the charge 0 lies 0.22 eV higher by a hydrogen-like estimate.", "At a charge of +1, it has 1 S at 1.39 Å, and one Ag atom has moved 0.9 Å away from it. At a charge of −1, it has 1 Ga at 1.59 Å, and one Ga atom has moved 0.9 Å towards it."]}, "run_times": {"this_property": ["Our DFT code, r²SCAN single point (8 atoms, 60 k-points): 11 s on 4 vCPUs (AMD EPYC).", "Our DFT code, HSE06 single point with band energies (8 atoms, 75 k-points, bands at 1 k-point): 1.7 min on 16 vCPUs (AMD EPYC).", "Our DFT code, r²SCAN single point with band energies (8 atoms, 5×5×5 k-mesh, bands at 4 k-points): 20 s on 4 vCPUs (AMD EPYC).", "Our DFT code, r²SCAN DFPT Γ-point phonons, permittivity and Born charges with their ground state (8 atoms, 135 k-points, 594-point k-mesh for the density and further k-points of its own for the field's response): 5.2 min on 16 vCPUs (AMD EPYC).", "pydefect, finite-size charge corrections, 12 runs: 2 to 3 s each on 4 vCPUs (AMD EPYC), summing to 25 s.", "Its runs, timed or not, include those on the perfect crystal, and any on an element, but not those behind its hull of competing phases."]}}